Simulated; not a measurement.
{"formula": "AgCdCl3", "space_group": "C2/m", "property": "spin–orbit splittings at the band edges", "method": {"name": "r²SCAN with spin–orbit coupling", "program": "dft", "known_error": "In our tests on 11 semiconductors with no atom heavier than tellurium, r²SCAN's split-off energies were typically 5% under the measured ones (in Carrier and Wei, arXiv:cond-mat/0403409), while its gaps are usually too narrow, and its spin splittings have had only one test against measurement (Sakano et al., arXiv:1205.3005)."}, "notes": ["The bands, and so the gap, were made self-consistent with spin–orbit coupling, with no atom moved.", "The crystal has an inversion, which with time reversal keeps every level twofold, so no band's spins are split.", "Coordinates of k are in the reciprocal axes of the conventional cell.", "The remaining notes are on the crystal's structure and ground state.", "r²SCAN+rVV10 puts Cu's and Ag's filled d levels too high, so such a compound's gap is typically 1 to 2 eV too narrow, and can close."], "caution": "The crystal's structure or ground state is in some doubt; see the notes after the results.", "values": {"r²SCAN_gap_without_the_coupling_eV": 2.51, "r²SCAN_gap_with_the_coupling_eV": 2.47, "valence_top_at": "near k = (0, 0.11, 0)", "conduction_bottom_at": "Γ", "valence_spin_splitting_meV": 0, "valence_spin_splitting_coefficient_α_eV_Å": 0, "conduction_spin_splitting_meV": 0, "conduction_spin_splitting_coefficient_α_eV_Å": 0}, "structure": {"cell": {"a": 16.292, "b": 3.929, "c": 7.51, "beta": 95.57}, "sites": [["Ag", "4i", 0.0675, 0, 0.3861], ["Cd", "4i", 0.3332, 0, 0.1599], ["Cl", "4i", 0.1682, 0, 0.0835], ["Cl", "4i", 0.1871, 0, 0.6184], ["Cl", "4i", 0.4892, 0, 0.2358]], "relaxed_in": "r²SCAN+rVV10", "starting_structure": "a calculated one from the Alexandria database"}, "ground_state": {"method": "r²SCAN+rVV10", "program": "dft", "energy_above_hull_meV_per_atom": 28, "magnetic_order": "none"}, "notes_on_the_results": {"notes": ["Without the coupling, neither edge is a threefold level that lies clear of the other bands, so no split-off energy is given.", "The remaining notes are on the crystal's structure and ground state.", "The crystal's strongest bonds, judged by their lengths, formed layers before its relaxation, and now form a three-dimensional network."]}, "run_times": {"this_property": ["r²SCAN single point, 2 runs (10 atoms): 7 s (36 k-points) and 23 s (200 k-points) on 4 vCPUs (Intel Xeon).", "r²SCAN single point with band energies (10 atoms, 36 k-points, bands at 88 k-points): 6 s on 16 vCPUs (Intel Xeon).", "r²SCAN single point with band energies (10 atoms, 36 k-points, bands at 21 k-points): 9 s on 4 vCPUs (Intel Xeon).", "r²SCAN+SOC single point with band energies (10 atoms, 36 k-points, with a search for the band edges over many further k-points): 6 s on 16 vCPUs (AMD EPYC).", "Together these used 5.8 vCPU-minutes."]}}